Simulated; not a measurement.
{"formula": "HfPdAl", "space_group": "Pnma", "property": "Bader charges", "method": {"name": "r²SCAN, with Bader's analysis of the density", "program": "our DFT code", "known_error": "In our tests on over 100 crystals, our DFT code's and VASP's mean charges of an element differed by 0.01 e in the median, and by about 0.3 e at most, in perchlorates, where our DFT code's match a calculation with all the electrons."}, "notes": ["A Bader charge is not an oxidation state: in a salt it's usually smaller, and in an alloy it also counts how the atoms share the space.", "Our own script averages the atoms' charges, and gives any maximum of the density on a bond between two like atoms of a non-metal or metalloid to those atoms.", "Electrons between the atoms, as in an electride, count as an atom's unless the density has a maximum there.", "The values leave out spin–orbit coupling."], "caution": "The crystal's structure or ground state is in some doubt; see the notes after the results.", "structure": {"cell": {"a": 6.659, "b": 4.2, "c": 7.439}, "sites": [["Hf", "4c", 0.0124, 0.25, 0.186], ["Pd", "4c", 0.2676, 0.25, 0.898], ["Al", "4c", 0.1562, 0.25, 0.5714]], "relaxed_in": "r²SCAN", "starting_structure": "a calculated one from the Open Quantum Materials Database"}, "values": {"mean_charges_e": {"Hf": 1.61, "Pd": -3.0, "Al": 1.39}, "mean_basin_volumes_Å3": {"Hf": 14.8, "Pd": 28.3, "Al": 8.9}}, "ground_state": {"method": "r²SCAN", "program": "our DFT code", "energy_above_hull_meV_per_atom": 50, "magnetic_order": "none"}, "notes_on_the_results": {"notes": ["The remaining notes are on the crystal's structure and ground state.", "The crystal lies 50 meV per atom above another structure of this formula, one built by analogy with a form of HfPtAl, in space group P-62c."]}, "run_times": {"this_property": ["Our DFT code, r²SCAN single point with Bader charges (12 atoms, 432 k-points): 27 s on 16 vCPUs (Intel Xeon)."]}}